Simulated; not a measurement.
{"formula": "MgZrWO6", "space_group": "P4_2nm", "property": "refractive index and optical absorption", "method": {"name": "r²SCAN by independent particles, moved to HSE06's gap, without excitons, local fields, phonons or spin–orbit coupling", "program": "dft", "known_error": "In our tests on 54 crystals with direct gaps over 1.2 eV, it missed the refractive index measured below the gap by 3% on average, while Abbe numbers were about a quarter too high, and absorption near the edge was often only half the measured."}, "notes": ["If p, d or f levels of W form a band edge, spin–orbit coupling mixes them, which can brighten a weak or forbidden transition, though not one that parity forbids.", "The onsets share the error of HSE06's gap. In our tests on 25 oxides of early transition metals to which it gave 2 to 4 eV, HSE06 missed the measured gap, mostly an edge of absorption, by 0.4 eV on average, and was usually too wide.", "The remaining notes are on the crystal's structure and ground state.", "The gap in r²SCAN is typically 20 to 30% too narrow, by our tests."], "structure": {"cell": {"a": 4.75, "c": 9.275}, "sites": [["Mg", "2a", 0, 0, 0], ["Zr", "2a", 0, 0, 0.3316], ["W", "2a", 0, 0, 0.667], ["O", "4c", 0.1906, 0.1906, 0.5149], ["O", "4c", 0.1908, 0.1908, 0.8217], ["O", "4c", 0.2126, 0.2126, 0.1691]], "relaxed_in": "r²SCAN", "starting_structure": "a calculated one from the Alexandria database"}, "values": {"refractive_index_at_long_wavelengths": 2.17, "electronic_permittivity": 4.72, "refractive_index_at_589_nm": 2.25, "refractive_index_at_589_nm_by_polarisation": {"across c": 2.22, "along c": 2.29}, "birefringence_at_long_wavelengths": 0.074, "birefringence_at_589_nm": 0.074, "abbe_number": 22, "onset_of_direct_absorption_at_1_per_μm_eV": 4.37, "onset_above_band_gap_eV": 0.5, "onset_of_direct_absorption_at_10_per_μm_eV": 4.44, "direct_absorption_at_589_nm_per_μm": 0, "efficiency_of_an_ideal_solar_cell_0.5_μm_thick_by_direct_absorption_percent": 0.0}, "ground_state": {"method": "r²SCAN", "program": "dft", "energy_above_hull_meV_per_atom": 73, "magnetic_order": "none"}, "notes_on_the_results": {"notes": ["Every transition is moved up by 0.99 eV, which makes the least direct gap 3.86 eV, as in HSE06. That is also its band gap.", "The transition across r²SCAN's least direct gap, at Γ, is forbidden or nearly so: its Kane energy 2|p|²/m is under 0.01 eV. The first transition at that point whose mean Kane energy is 1 eV or more lies 0.90 eV higher.", "Direct absorption that is under 1 per μm, but can still matter in a thick piece, begins at the least direct gap of 3.86 eV.", "The polarisations' onsets lie close together: their spread, from where one reaches 1 per μm to where all do, is 0.02 eV.", "Up to 11 eV, the mean ε₂, smoothed by 0.1 eV, has peaks of 9.2 at 5.8 eV and 5.0 at 7.5 eV."]}, "run_times": {"this_property": ["HSE06 single point with band energies (18 atoms, 75 k-points, bands at 6 k-points): 32 s on 16 vCPUs (AMD EPYC).", "r²SCAN single point with independent-particle optics (18 atoms, 72 k-points, 141 bands, k·p interpolation between the k-points): 57 s on 4 vCPUs (AMD EPYC).", "r²SCAN single point with independent-particle optics (18 atoms, 72 k-points, 1 k-point for the optics, 47 empty bands): 22 s on 4 vCPUs (AMD EPYC).", "Together these used 14 vCPU-minutes."]}}